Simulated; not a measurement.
{"material": "amorphous SiO₂/largely crystalline HfO₂ with an oxide layer of 50% B and 50% V", "family": "dipole layers between amorphous silica and largely crystalline hafnia", "design": {"dopant": "B", "codopant": "V", "share": 50}, "added_cations_1e14_per_cm2": {"B": 3.63, "V": 3.63}, "method": "Learned potentials made this structure. NEP89 quenched the two films, and PET-MAD relaxed them, and then, with every mass set to 25 u, melted the middle of the stack at 5000 K, held it at 3200 K for 4.5 ps, cooled it to 1400 K in 9 ps and then to 100 K, and relaxed it. r²SCAN at 500 eV (PAW, Γ point, dipole correction) then relaxed it for up to 12 steps, towards 0.12 eV/Å. Atoms tagged 0 stayed where the potentials put them, and those tagged 2 moved as one body. The undoped stacks' and crystalline oxides' values were calculated beforehand in the DFT code, with the same PAW files. A threshold shift is the vacuum step of a blank, which is the same stack with a layer of HfO₂, less this stack's.", "check_against_measurements": "This method missed its check: for six elements, differences between mean shifts were 0.32 V off, where 0.25 was allowed and predicting no change gives 0.44. That supports a large change's direction, and not its size. The other quantities are unchecked. No measured shift was compared for B. No measured shift was compared for V.", "limits": "There is no silicon channel, gate metal or fixed charge, and the layer was put at the interface by hand. The potentials have no explicit long-range electrostatics. PET-MAD's energies favour large dipoles more than r²SCAN's do, so it probably exaggerates differences between layers. The slab's free faces can set its gap. The melt's height is fixed by an assumed volume for each oxide, which the added thickness mostly repeats.", "note": "This is one small glass. Its step scatters from glass to glass by 0.6 to 1.2 V, depending on the layer, so only the mean of many is a prediction. A state's shares are as the DFT code divides it among the atoms, and another division would give other shares.", "zero_of_the_shifts": "The blank only adds HfO₂ to HfO₂, which should shift nothing, yet its vacuum step lies 0.26 ± 0.05 V from that of the stack with no layer, for an unknown cause. So the zero of these shifts is unsure by about that much, and those from the blank were mostly more negative than the measured ones. This layer's mean shift is negative from the blank and positive from the stack with no layer, so the calculation doesn't show which way it moves a threshold.", "threshold_shift_of_all_cells_V": {"mean": -0.164, "standard_error": 0.074, "cells": 119, "mean_from_the_stack_with_no_layer": 0.111}, "r2SCAN": {"vacuum_step_hafnia_less_silica_eV": -1.546, "slab_gap_eV": 2.219, "highest_filled_state_shares": {"O": 0.93, "Si": 0.0, "Hf": 0.03, "V": 0.03, "B": 0.0}, "lowest_empty_state_shares": {"O": 0.21, "Si": 0.0, "Hf": 0.03, "V": 0.76, "B": 0.0}, "threshold_shift_V": 0.084, "largest_force_left_eV_per_angstrom": 0.054, "dopants": {"B": {"effective_coordination_number": 2.96, "oxygen_bond_angstrom": 1.363, "share_of_its_oxygens_on_Si": 0.08, "share_of_its_oxygens_on_Hf": 0.58}, "V": {"effective_coordination_number": 3.97, "oxygen_bond_angstrom": 1.733, "share_of_its_oxygens_on_Si": 0.18, "share_of_its_oxygens_on_Hf": 0.53}}, "Si_O_Si_bridges": 45, "oxygens_on_one_Si": 6, "O_O_bonds": 0}, "structure_from_the_learned_potentials": {"cell_angstrom": [10.5, 10.5, 29.0], "elements": "O Si O O O O O O O O O O O Si Si Si O O Si Si O O O O Si Si O Si Si O Si O Si O O O O Si O Si Si O O O Si O O O O O Si O O O O O O O Si O Si O Si O O Si Si Si Si O O O Hf O O Hf Hf O O O O O O O O O O O O Hf O O O Hf O Hf O O O O O O Hf O Hf O O Hf Hf Hf O O Hf O O O Hf Hf O O O O Hf O Hf Hf O Hf O Hf O Hf O O Hf Hf O O O Hf O O O Hf O O O O O V V O V O O B B O O B O O B V O O O O", "tags": "011001110001000011001101111100011001001110000010100101100001111000110011111211222221112122211112112122211122112122221122112121221122211222111212111111111111111111111111", "positions_angstrom": [[9.02, 7.674, 5.944], [7.773, 8.613, 13.768], [3.585, 6.821, 10.69], [6.569, 7.898, 8.553], [5.704, 0.952, 7.595], [2.285, 9.143, 12.466], [5.388, 8.522, 11.452], [2.447, 1.743, 9.717], [7.184, 9.766, 6.006], [5.627, 4.313, 5.377], [6.888, 3.154, 7.262], [1.127, 3.413, 11.59], [9.786, 10.264, 5.903], [10.114, 6.482, 6.282], [3.222, 9.884, 6.224], [6.782, 3.162, 5.634], [8.341, 7.39, 12.832], [10.27, 8.808, 11.882], [4.653, 4.762, 6.643], [9.652, 3.538, 5.918], [5.913, 6.115, 10.362], [1.201, 7.524, 10.481], [3.261, 10.345, 7.776], [5.703, 2.639, 9.665], [5.018, 6.93, 11.452], [2.29, 6.608, 9.776], [1.71, 9.881, 10.004], [9.452, 7.379, 11.63], [9.175, 4.836, 8.54], [6.327, 1.685, 5.143], [5.993, 0.391, 6.071], [7.293, 9.852, 10.194], [2.247, 10.486, 13.387], [0.166, 2.249, 5.776], [3.303, 5.57, 6.219], [10.242, 5.917, 11.766], [5.41, 5.811, 7.609], [2.508, 6.942, 6.636], [5.427, 0.705, 11.452], [5.319, 2.312, 11.212], [7.854, 8.655, 9.262], [2.224, 7.022, 8.228], [3.272, 8.268, 6.143], [9.987, 6.098, 7.874], [8.67, 9.215, 6.434], [1.891, 0.118, 5.602], [8.692, 7.603, 10.199], [4.352, 3.371, 7.48], [3.624, 0.305, 14.126], [10.084, 5.055, 5.471], [0.534, 0.724, 6.306], [9.74, 4.235, 9.916], [1.067, 7.062, 5.924], [1.874, 1.156, 12.338], [7.0, 6.133, 20.016], [8.748, 9.251, 8.056], [8.274, 3.358, 5.062], [9.363, 3.619, 7.501], [5.638, 2.512, 8.068], [3.818, 2.82, 11.58], [6.309, 9.848, 11.491], [5.158, 6.349, 12.956], [0.442, 4.707, 10.871], [4.597, 10.316, 5.503], [0.81, 0.624, 7.935], [6.348, 6.304, 8.809], [2.299, 2.304, 11.268], [1.264, 8.934, 11.22], [2.168, 0.381, 8.825], [7.698, 5.417, 8.804], [7.211, 9.817, 12.838], [1.702, 5.129, 9.927], [0.396, 7.486, 18.359], [5.273, 8.897, 18.206], [3.748, 0.846, 19.717], [1.915, 0.769, 23.505], [2.145, 10.167, 19.815], [4.581, 5.075, 15.798], [3.664, 7.168, 23.937], [3.664, 9.975, 23.878], [7.162, 9.977, 23.885], [7.166, 1.918, 23.936], [3.664, 4.725, 23.883], [7.11, 0.836, 19.928], [8.889, 7.36, 18.978], [4.91, 6.467, 18.758], [8.904, 4.772, 21.929], [8.606, 4.304, 18.322], [8.913, 7.493, 22.122], [8.913, 0.771, 23.508], [5.413, 10.02, 21.924], [7.152, 3.604, 20.294], [10.223, 4.07, 15.264], [5.322, 10.24, 19.828], [0.119, 9.096, 20.047], [1.914, 6.02, 23.51], [4.877, 9.984, 15.877], [5.54, 3.544, 18.16], [8.903, 10.02, 21.924], [7.325, 0.553, 15.736], [7.162, 4.728, 23.891], [5.413, 4.772, 21.928], [5.415, 0.77, 23.509], [7.699, 9.408, 17.833], [5.433, 4.772, 19.772], [3.735, 8.818, 20.336], [3.664, 1.916, 23.935], [0.165, 3.356, 22.41], [5.842, 6.207, 14.873], [1.885, 4.66, 19.604], [1.912, 4.767, 21.927], [2.428, 3.812, 17.941], [3.666, 8.605, 22.407], [1.915, 2.241, 22.118], [5.414, 7.493, 22.124], [1.912, 10.016, 21.922], [8.721, 4.979, 16.442], [8.871, 5.404, 19.947], [0.162, 9.975, 23.875], [0.165, 7.168, 23.935], [1.07, 1.289, 19.413], [9.274, 1.554, 19.127], [0.165, 8.605, 22.406], [3.761, 7.506, 16.541], [7.164, 3.361, 22.412], [8.668, 9.945, 19.684], [7.166, 7.169, 23.938], [3.665, 3.356, 22.409], [0.142, 3.364, 20.11], [7.352, 2.474, 18.594], [0.166, 1.916, 23.934], [8.913, 6.022, 23.513], [5.416, 2.243, 22.124], [0.281, 6.0, 19.888], [6.858, 7.482, 18.484], [5.415, 6.021, 23.513], [8.914, 2.244, 22.121], [0.163, 4.726, 23.881], [7.084, 8.808, 20.297], [3.847, 3.442, 16.645], [3.651, 4.006, 20.337], [1.914, 7.49, 22.12], [1.144, 10.246, 14.571], [7.164, 8.61, 22.41], [8.171, 2.2, 14.268], [3.666, 1.499, 16.224], [9.606, 1.064, 15.876], [7.158, 6.305, 16.8], [2.201, 3.651, 15.22], [3.623, 7.687, 18.11], [10.218, 10.006, 15.557], [10.448, 9.154, 16.978], [6.335, 10.218, 16.81], [5.581, 2.763, 14.757], [6.677, 8.074, 14.801], [0.972, 3.868, 15.251], [10.498, 2.066, 19.517], [9.075, 9.157, 14.611], [8.012, 2.717, 16.597], [4.025, 0.486, 15.431], [5.94, 0.966, 17.842], [6.396, 3.085, 12.168], [8.285, 1.695, 15.646], [6.844, 3.215, 13.883], [2.2, 8.888, 18.225], [10.176, 6.219, 16.968], [7.34, 4.841, 14.569], [2.306, 6.471, 18.648]]}, "structure_after_r2SCAN": {"cell_angstrom": [10.5, 10.5, 29.0], "elements": "O Si O O O O O O O O O O O Si Si Si O O Si Si O O O O Si Si O Si Si O Si O Si O O O O Si O Si Si O O O Si O O O O O Si O O O O O O O Si O Si O Si O O Si Si Si Si O O O Hf O O Hf Hf O O O O O O O O O O O O Hf O O O Hf O Hf O O O O O O Hf O Hf O O Hf Hf Hf O O Hf O O O Hf Hf O O O O Hf O Hf Hf O Hf O Hf O Hf O O Hf Hf O O O Hf O O O Hf O O O O O V V O V O O B B O O B O O B V O O O O", "tags": "011001110001000011001101111100011001001110000010100101100001111000110011111211222221112122211112112122211122112122221122112121221122211222111212111111111111111111111111", "positions_angstrom": [[9.02, 7.674, 5.944], [7.865, 8.674, 13.704], [3.542, 6.893, 10.683], [6.569, 7.898, 8.553], [5.704, 0.952, 7.595], [2.311, 9.071, 12.369], [5.368, 8.615, 11.329], [2.421, 1.746, 9.702], [7.184, 9.766, 6.006], [5.627, 4.313, 5.377], [6.888, 3.154, 7.262], [1.087, 3.399, 11.6], [9.786, 10.264, 5.903], [10.114, 6.482, 6.282], [3.222, 9.884, 6.224], [6.782, 3.162, 5.634], [8.351, 7.393, 12.815], [10.264, 8.81, 11.839], [4.653, 4.762, 6.643], [9.652, 3.538, 5.918], [5.87, 6.141, 10.347], [1.124, 7.498, 10.416], [3.261, 10.345, 7.776], [5.644, 2.668, 9.65], [4.996, 7.032, 11.39], [2.269, 6.603, 9.767], [1.729, 9.843, 9.962], [9.452, 7.375, 11.603], [9.175, 4.836, 8.54], [6.327, 1.685, 5.143], [5.993, 0.391, 6.071], [7.308, 9.905, 10.132], [2.306, 10.442, 13.235], [0.166, 2.249, 5.776], [3.303, 5.57, 6.219], [10.234, 5.914, 11.77], [5.41, 5.811, 7.609], [2.508, 6.942, 6.636], [5.463, 0.767, 11.438], [5.258, 2.349, 11.184], [7.846, 8.666, 9.25], [2.224, 7.022, 8.228], [3.272, 8.268, 6.143], [9.987, 6.098, 7.874], [8.67, 9.215, 6.434], [1.891, 0.118, 5.602], [8.664, 7.606, 10.193], [4.352, 3.371, 7.48], [3.729, 0.374, 13.788], [10.084, 5.055, 5.471], [0.534, 0.724, 6.306], [9.74, 4.244, 9.916], [1.067, 7.062, 5.924], [1.758, 1.086, 12.239], [7.114, 6.11, 19.599], [8.748, 9.251, 8.056], [8.274, 3.358, 5.062], [9.363, 3.619, 7.501], [5.638, 2.512, 8.068], [3.75, 2.791, 11.592], [6.328, 9.906, 11.425], [5.153, 6.536, 12.912], [0.434, 4.704, 10.88], [4.597, 10.316, 5.503], [0.81, 0.624, 7.935], [6.348, 6.304, 8.809], [2.24, 2.285, 11.252], [1.244, 8.903, 11.159], [2.168, 0.381, 8.825], [7.698, 5.417, 8.804], [7.261, 9.825, 12.746], [1.713, 5.115, 9.956], [0.521, 7.472, 17.929], [5.39, 8.872, 17.76], [3.871, 0.814, 19.275], [2.034, 0.735, 23.019], [2.277, 10.126, 19.328], [4.614, 4.974, 15.452], [3.783, 7.134, 23.451], [3.783, 9.941, 23.392], [7.282, 9.943, 23.399], [7.285, 1.884, 23.45], [3.784, 4.691, 23.397], [7.261, 0.807, 19.468], [9.011, 7.372, 18.584], [4.994, 6.467, 18.394], [9.024, 4.738, 21.443], [8.762, 4.298, 17.878], [9.032, 7.459, 21.636], [9.033, 0.737, 23.022], [5.532, 9.986, 21.438], [7.269, 3.578, 19.819], [10.369, 4.095, 14.894], [5.467, 10.238, 19.345], [0.294, 9.021, 19.636], [2.034, 5.986, 23.024], [4.997, 9.961, 15.459], [5.635, 3.491, 17.728], [9.023, 9.986, 21.438], [7.492, 0.562, 15.301], [7.282, 4.694, 23.405], [5.533, 4.738, 21.442], [5.535, 0.736, 23.023], [7.813, 9.388, 17.408], [5.554, 4.74, 19.317], [3.846, 8.767, 19.828], [3.783, 1.882, 23.449], [0.284, 3.322, 21.924], [5.774, 6.35, 14.818], [2.001, 4.634, 19.14], [2.031, 4.733, 21.441], [2.47, 3.74, 17.498], [3.786, 8.571, 21.921], [2.034, 2.207, 21.632], [5.534, 7.459, 21.638], [2.031, 9.982, 21.436], [8.821, 4.996, 16.018], [8.986, 5.412, 19.494], [0.281, 9.941, 23.389], [0.284, 7.134, 23.449], [1.175, 1.219, 18.929], [9.397, 1.533, 18.632], [0.284, 8.571, 21.92], [4.136, 7.409, 16.075], [7.284, 3.327, 21.926], [8.844, 9.917, 19.185], [7.285, 7.135, 23.452], [3.784, 3.322, 21.923], [0.282, 3.312, 19.634], [7.469, 2.437, 18.139], [0.285, 1.882, 23.448], [9.032, 5.988, 23.027], [5.536, 2.209, 21.638], [0.411, 5.977, 19.409], [6.969, 7.492, 18.114], [5.535, 5.987, 23.028], [9.034, 2.21, 21.636], [0.282, 4.692, 23.395], [7.211, 8.81, 19.834], [3.945, 3.319, 16.274], [3.771, 3.976, 19.852], [2.034, 7.456, 21.634], [1.365, 10.154, 14.542], [7.283, 8.576, 21.924], [8.246, 2.275, 13.852], [3.685, 1.367, 15.973], [9.762, 1.172, 15.434], [7.211, 6.247, 16.515], [2.314, 3.501, 14.776], [3.78, 7.656, 17.65], [10.348, 10.085, 15.386], [10.44, 9.368, 16.912], [6.505, 10.152, 16.318], [5.661, 2.7, 14.638], [6.825, 8.239, 14.84], [1.1, 3.8, 14.843], [10.626, 2.033, 19.027], [9.248, 9.199, 14.434], [8.105, 2.732, 16.167], [4.116, 0.454, 15.108], [6.095, 0.907, 17.374], [6.302, 3.242, 12.058], [8.403, 1.734, 15.199], [6.855, 3.286, 13.717], [2.378, 8.847, 17.682], [10.229, 6.326, 16.497], [7.308, 4.908, 14.339], [2.438, 6.442, 18.134]]}, "run_times": ["melt and quench of 2 cells with the learned potential PET-MAD, 64 runs (168 atoms): 3,073 to 8,856 s each on 4 vCPUs (AMD EPYC, Intel Xeon).", "r²SCAN relaxation, 128 runs (168 atoms): 133 to 904 s each on 16 vCPUs (AMD EPYC, Intel Xeon).", "HSE06 single point, 4 runs (168 atoms): 426 to 1,150 s each on 16 vCPUs (AMD EPYC, Intel Xeon)."]}